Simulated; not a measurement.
{"formula": "Ba2GeO4", "space_group": "P2_1/c", "property": "point defect", "of": {"defect": "interstitial O"}, "method": {"name": "r²SCAN supercell at one k-point, searched from several starting structures in PBEsol, relaxed in VASP, given its energies by single points in our DFT code, corrected for its size, and set against HSE06's band edges", "program": "VASP 6.6.1 for the supercells' structures, with our DFT code for their energies, our DFT code for the band edges and the permittivity, and pydefect 0.10.1 for the correction", "known_error": "This sort of defect wasn't checked systematically, but donors' levels deeper than 0.1 eV were 0.4 eV from measured ones on average, and anion vacancies' 0.6 eV; formation energies were 0.5 eV off for Schottky and Frenkel pairs, nearly all in halides, and a like calculation of neutral oxygen vacancies was 0.8 eV off. All those tests but the oxygen vacancies' had VASP's energies for the supercells, and not our DFT code's. The cells weren't relaxed again in our DFT code, which would usually change the energies only slightly. A capture's relaxation and emission peak are more sensitive to that."}, "notes": ["Charges from +2 to −2 were calculated, in a supercell of 56 atoms whose images lie 9.7 Å apart. There, at one mean-value k-point, away from Γ, VASP relaxed 17 defect structures with PBEsol, and then, with r²SCAN, the best at each charge that the defect held. A relaxation stops, often at its first step in the second functional, once it is predicted to gain under 4 meV more in the first or 8 meV in the second, and that gain is counted. One that runs out of steps may have up to 50 meV left. The size correction (after Kumagai and Oba) uses a static permittivity of 13 to 21 by axis.", "The remaining notes are on the crystal's structure and ground state.", "The gap in r²SCAN is typically 20 to 30% too narrow, by our tests."], "caution": "Some of these results are doubtful; see the notes after them.", "structure": {"cell": {"a": 6.01, "b": 7.61, "c": 11.832, "beta": 118.13}, "sites": [["Ba", "4e", 0.0355, -0.0012, 0.3028], ["Ba", "4e", 0.3192, 0.658, 0.5793], ["Ge", "4e", 0.336, 0.2209, 0.5805], ["O", "4e", 0.1459, 0.1805, 0.1399], ["O", "4e", 0.231, 0.1826, 0.9269], ["O", "4e", 0.299, 0.5074, 0.073], ["O", "4e", 0.3457, 0.7222, 0.3249]], "relaxed_in": "r²SCAN", "starting_structure": "a calculated one from the Alexandria database"}, "values": {"host_band_gap_eV": 5.83, "stable_charges": [2, 1, 0, -1, -2], "transition_levels": [{"charges": "+2/+1", "above_valence_band_eV": 0.68, "below_conduction_band_eV": 5.15}, {"charges": "+1/0", "above_valence_band_eV": 1.22, "below_conduction_band_eV": 4.61}, {"charges": "0/-1", "above_valence_band_eV": 2.52, "below_conduction_band_eV": 3.3}, {"charges": "-1/-2", "above_valence_band_eV": 2.6, "below_conduction_band_eV": 3.23}], "formation_energy_with_fermi_level_at_valence_band_top_eV": {"+2": 0.42, "+1": 1.1, "0": 2.32, "-1": 4.84, "-2": 7.43}, "formation_energy_with_fermi_level_in_mid_gap_eV": 1.61, "growth_for_these_energies": {"favours_the_defect": "most", "chemical_potentials_from_elements_at_0_K_eV": {"O": -1.1}, "in_equilibrium_with": ["O₂ gas at 1000 K and 1 bar"]}, "opposite_growth": {"chemical_potentials_from_elements_at_0_K_eV": {"O": -3.86}, "in_equilibrium_with": ["solid Ba₃GeO₅ from the Materials Project", "solid BaGe₂ from the Materials Project"], "adds_to_formation_energy_eV": 2.76}, "unpaired_electrons": {"+2": 0, "+1": 1, "0": 0, "-1": 1, "-2": 0}, "capture_of_a_carrier": {"charge_before": -1, "captures": "electron", "zero_phonon_line_eV": 3.23, "relaxation_energy_eV": null, "mean_phonon_energy_meV": null, "huang_rhys_factor": null, "classical_barrier_to_nonradiative_capture_eV": null, "emission_peak_if_radiative_eV": null, "emission_width_at_300_K_eV": null}}, "ground_state": {"method": "r²SCAN", "program": "our DFT code", "energy_above_hull_meV_per_atom": 0, "magnetic_order": "none"}, "notes_on_the_results": {"notes": ["Aligned by the mean electrostatic potential, HSE06's valence-band top lies 0.78 eV below r²SCAN's, and its conduction-band bottom 0.21 eV above r²SCAN's, whose gap is 4.83 eV with the supercell's settings. Unless it is said below, a deep level stays put while those edges move, so its depth changes by that edge's shift.", "The formation energies and levels are from single points in our DFT code with r²SCAN, at the same k-point, on the structures that VASP relaxed: the perfect cell's and the defect's at charges of +2, +1, 0, −1 and −2. The elements' energies are our DFT code's too, as the chemical potentials are. The structures, the spins, the orbitals that decide which states count and the relaxation that follows a capture are VASP's. So are r²SCAN's own gap and band edges above, and the energy by which the perfect crystal traps a carrier, which therefore compares only roughly with the energies here.", "At a charge of −2, it has 1 Ge at 1.83 Å and 3 Ba at 2.54 to 2.62 Å, and one O atom has moved 1.4 Å away from it. At a charge of −1, with one unpaired electron and 90% of the atoms' spin on two O, it has 1 Ge at 1.86 Å, 1 O at 2.14 Å and 3 Ba at 2.64 to 2.72 Å, and one O atom has moved 1.2 Å away from it. At a charge of 0, it has 1 O at 1.55 Å, and one O atom has moved 1.0 Å away from it. At a charge of +1, with one unpaired electron and 69% of the atoms' spin on two O, it has 1 O at 1.39 Å. At a charge of +2, it has 2 O at 1.43 to 1.50 Å.", "From its element at 0 K, whatever else that would form, it costs 1.10 eV less.", "At a charge of −1 the defect can capture an electron from the conduction-band bottom, which frees 3.23 eV. The energy that the atoms then give to phonons is too sensitive to the small forces that were left on the initial structure, so it isn't given, and nor is what follows from it. Any error in HSE06's gap passes into these energies. The electron is taken from its band's edge, though by this method it first traps itself in this crystal, by 0.62 eV, which would lower the zero-phonon line by as much.", "O₂ is taken as no richer than at 1000 K and 1 bar, and all else is at 0 K. With the Fermi level less than 2.11 eV below the conduction-band bottom its energy is below zero, so it would form until it had pushed the Fermi level back.", "The level (+2/+1) lies inside r²SCAN's own valence band, and would leave the gap if it moved with that edge to HSE06's. By this method, the last hole at a charge of +2 is bound hardly more deeply, if at all, than one that traps itself in the perfect crystal, which gains 0.92 eV with its self-interaction avoided. So it may belong or pass to the host, and that charge may not be stable. The charge −1 is stable by only 0.04 eV, which is within this method's error, so it may not be stable at all. Each charge's spin was chosen at a k-point that splits degenerate levels, and in PBEsol unless another came close there, so a higher one may be the true one. Only its likeliest places were calculated, so a lower one may have been missed. Only the nearest neighbours are listed, so longer bonds may be left out. HSE06 often makes so wide a gap too narrow, by a few tenths of an eV or, in the widest, by over 2 eV, so levels may lie further from one edge or both than is given, and one just inside the true gap may be missed. The edges' error also passes into the formation energies of charged states, and of those with a shallow or localised carrier."]}, "run_times": {"this_property": ["Our DFT code, r²SCAN single point (28 atoms, 24 k-points): 15 s on 4 vCPUs (AMD EPYC).", "Our DFT code, HSE06 single point with band energies (28 atoms, 12 k-points, bands at 1 k-point): 2.2 min on 16 vCPUs (AMD EPYC).", "Our DFT code, r²SCAN single point with band energies (28 atoms, 40 k-points, bands at 4 k-points): 11 s on 16 vCPUs (AMD EPYC).", "Our DFT code, r²SCAN DFPT Γ-point phonons, permittivity and Born charges with their ground state (28 atoms, 24 k-points, further k-points of its own for the field's response): 2.0 min on 16 vCPUs (AMD EPYC).", "pydefect, finite-size charge corrections, 19 runs: 2 s each on 4 vCPUs (Intel Xeon), summing to 38 s.", "Our DFT code, r²SCAN single point, 6 runs (1 k-point): from 17 s (57 atoms, charged cell) to 71 s (57 atoms, spin-polarised, charged cell) on 4 vCPUs (Intel Xeon), summing to 3.4 min.", "Its runs, timed or not, include those on the perfect crystal, and any on an element, but not those behind its hull of competing phases."]}}